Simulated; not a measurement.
{"formula": "Y6WBi2", "space_group": "P-62m", "property": "a calculation that gave no result", "of": {"calculation": "a calculation of field gradients", "settings": {"element": "Bi", "spin_orbit": false}}, "method": {"name": "a calculation of field gradients, for the crystal as relaxed in r²SCAN+rVV10", "program": "dft"}, "notes": ["The remaining notes are on the crystal's structure and ground state.", "The magnetic orders were compared without spin–orbit coupling, which is strong on W, and can change which is lowest."], "caution": "The crystal's structure or ground state is in some doubt; see the notes after the results.", "structure": {"cell": {"a": 8.228, "c": 4.406}, "sites": [["Y", "3f", 0.3943, 0, 0], ["Y", "3g", 0.7633, 0, 0.5], ["W", "1a", 0, 0, 0], ["Bi", "2d", "1/3", "2/3", 0.5]], "relaxed_in": "r²SCAN+rVV10", "starting_structure": "a calculated one from the Alexandria database"}, "ground_state": {"method": "r²SCAN+rVV10", "program": "dft", "energy_above_hull_meV_per_atom": 73, "magnetic_order": "ferrimagnetic"}, "notes_on_the_results": {"notes": ["The electrons settled in another state when they were calculated again.", "The remaining notes are on the crystal's structure and ground state.", "DFT often gives a metal weak moments that the real one lacks, so this one's may not be real."]}, "run_times": {"this_calculation": ["r²SCAN+rVV10 single point with electric field gradients, 3 runs (9 atoms, spin-polarised, 800 eV cutoff): from 5.5 min (960 k-points) to 9.0 min (1,900 k-points) on 16 vCPUs (AMD EPYC), summing to 20 min."]}}